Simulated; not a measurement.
{"formula": "BaCa2Te3", "space_group": "P-3m1", "property": "band gap", "method": {"name": "HSE06, without phonons or spin–orbit coupling, but for the values that name the coupling", "program": "dft", "known_error": "In our tests on 150 semiconductors to which it gave 1 to 4 eV, HSE06 missed the measured gap by 0.3 eV on average, and was up to about 1 eV too narrow in ionic ones."}, "notes": ["The change that spin–orbit coupling makes to the gap is from HSE06 made self-consistent with it.", "In our tests on 16 gaps under 4 eV, HSE06 with the coupling was 0.2 eV narrower than measured on average, and it can be 1 eV narrower in an ionic crystal."], "values": {"band_gap_eV": 2.12, "gap_type": "indirect", "valence_top_at": "Γ", "conduction_bottom_at": "M", "least_direct_gap_eV": 3.0, "least_direct_gap_at": "M", "band_gap_with_spin_orbit_eV": 1.84, "least_direct_gap_with_spin_orbit_eV": 2.76}, "structure": {"cell": {"a": 4.638, "c": 11.419}, "sites": [["Ba", "1a", 0, 0, 0], ["Ca", "2d", "1/3", "2/3", 0.3439], ["Te", "1b", 0, 0, 0.5], ["Te", "2d", "1/3", "2/3", 0.8104]], "relaxed_in": "r²SCAN+rVV10", "starting_structure": "a calculated one from the Alexandria database"}, "ground_state": {"method": "r²SCAN+rVV10", "program": "dft", "energy_above_hull_meV_per_atom": 25, "band_gap_eV": 1.73, "band_gap_with_spin_orbit_eV": 1.48, "magnetic_order": "none"}, "run_times": {"this_property": ["HSE06 single point with band energies (6 atoms, 50 k-points, bands at 2 k-points): 14 s on 16 vCPUs (AMD EPYC).", "HSE06 single point (6 atoms, 36 k-points): 8 s on 16 vCPUs (AMD EPYC).", "HSE06+SOC single point (6 atoms, 36 k-points): 39 s on 16 vCPUs (AMD EPYC).", "Together these used 16 vCPU-minutes."]}}